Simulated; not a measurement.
{"material": "amorphous Ge₁₂Se₈₈", "nominal_atomic_percent": {"Ge": 12.0, "Se": 88.0}, "how_its_cells_were_made": "A learned potential (a NEP) cooled 6 melts of about 100 atoms (starting temperature 1200 K) at 0.7 K/ps, under 0.3 GPa, and another, PET-MAD, annealed them. VASP, in r²SCAN+rVV10 without spin, then relaxed each glass's atoms and volume at 0 K. The melts were cooled under a load, which was chosen to bring six trial glasses near their measured densities. So fast a quench leaves more disorder than a real glass has, and the composition may really crystallise or unmix.", "cell": "Number 4 of 6. One cell's values scatter about the glass's.", "atoms_in_the_cell": {"Ge": 12, "Se": 88}, "structure": {"method": "A learned potential's quench, last relaxed in r²SCAN+rVV10 by our DFT code.", "cubic_cell_side_angstrom": 14.56, "positions_angstrom": {"Ge": [[14.07, 11.43, 1.53], [5.41, 9.31, 3.1], [9.78, 2.57, 5.33], [11.96, 14.21, 1.44], [3.59, 1.72, 10.32], [2.15, 12.38, 13.51], [0.52, 3.75, 4.5], [4.66, 0.47, 2.85], [0.86, 1.16, 12.86], [4.7, 6.96, 1.22], [7.5, 4.42, 6.32], [0.39, 6.4, 6.97]], "Se": [[11.83, 5.42, 8.39], [1.45, 1.63, 3.99], [8.93, 4.18, 11.81], [13.47, 9.58, 9.25], [12.61, 1.61, 0.22], [3.0, 5.34, 9.7], [7.76, 9.79, 3.13], [2.29, 0.06, 7.36], [0.23, 5.5, 12.63], [1.97, 5.04, 5.81], [9.79, 8.03, 11.66], [4.67, 9.31, 0.84], [6.57, 13.03, 5.36], [12.34, 14.39, 10.04], [9.62, 0.18, 1.47], [14.08, 5.61, 9.06], [5.15, 6.99, 3.55], [5.32, 3.89, 7.09], [13.19, 8.96, 12.77], [14.5, 10.19, 11.25], [7.82, 3.29, 4.24], [8.83, 7.33, 9.67], [11.57, 3.56, 4.13], [12.05, 11.4, 8.9], [3.72, 13.88, 14.48], [6.63, 12.73, 7.69], [9.46, 7.65, 1.11], [8.93, 5.93, 2.62], [9.95, 13.58, 7.05], [1.37, 10.61, 0.33], [2.53, 5.44, 11.99], [5.24, 4.12, 13.82], [7.65, 13.64, 12.96], [1.44, 6.66, 2.49], [5.9, 1.79, 7.95], [3.94, 12.88, 2.1], [6.41, 3.34, 1.25], [11.32, 9.81, 3.47], [13.08, 0.5, 7.88], [10.28, 0.27, 5.04], [14.47, 2.52, 11.14], [2.82, 5.57, 0.83], [11.69, 10.49, 5.76], [13.47, 9.41, 2.71], [0.44, 13.19, 2.77], [13.21, 3.02, 5.77], [4.23, 10.73, 4.61], [2.39, 3.18, 8.88], [0.2, 7.56, 13.77], [11.63, 7.5, 7.31], [9.42, 0.28, 12.1], [6.62, 6.51, 9.85], [11.66, 4.93, 14.21], [5.55, 11.21, 12.25], [7.73, 6.79, 6.13], [5.94, 2.17, 10.27], [12.19, 12.14, 0.3], [9.76, 10.89, 9.42], [9.31, 3.37, 7.5], [0.19, 13.58, 7.25], [3.18, 1.72, 12.65], [9.64, 6.67, 4.76], [5.15, 0.38, 5.17], [1.16, 9.96, 6.43], [0.37, 13.47, 12.34], [7.99, 11.28, 1.34], [2.03, 9.83, 4.28], [0.37, 1.81, 0.53], [6.41, 1.02, 1.31], [5.11, 9.25, 7.67], [3.26, 2.38, 2.64], [3.15, 14.09, 9.5], [6.11, 13.24, 11.15], [12.94, 14.04, 3.6], [6.28, 6.17, 14.16], [9.45, 10.42, 11.67], [9.57, 11.47, 6.15], [4.69, 11.48, 8.23], [11.68, 7.13, 0.5], [3.28, 10.99, 11.85], [11.2, 4.97, 11.92], [8.96, 2.36, 13.23], [14.33, 5.07, 2.61], [1.91, 8.11, 7.67], [12.19, 1.98, 10.97], [5.15, 8.31, 9.87], [13.15, 7.02, 5.55], [8.71, 13.08, 2.82]]}}, "density": {"method": "The volume that VASP's r²SCAN+rVV10 gave after the learned potential's quench.", "known_error": "It was about 4% under the measured density in 32 chalcogenide glasses and films.", "g_per_cm3": 4.21}, "thermal_conductivity": {"method": "Calculated by the harmonic theory of Allen and Feldman, in r²SCAN+rVV10 without spin, by our plane-wave PAW DFT code. That relaxed the cell's atoms again at its volume, to 0.003 eV/Å, and found its force constants by perturbation theory, at 300 eV and Γ. They were interpolated to 4×4×4 wavevectors, with the long-ranged forces of the Born charges. A mode's diffusivity sums its couplings to the others by the heat flux, and we gave that sum's delta function a Gaussian's standard deviation of 0.35 meV, which is four spacings of the lower half of the modes. The modes have Bose–Einstein statistics, and the structure is frozen at every temperature. Anharmonicity, the long free paths of sound waves, any electrons' heat and a film's interfaces are left out.", "known_error": "It usually reads low, and it failed its check on changes. For about 35 chalcogenide glasses and films at room temperature, it gave a median of about 0.75 of the measured value, and 0.6 to 1.15 for eight in ten. Most bulk selenides read about 0.7, as did Ge₂Sb₂Te₅, the best-measured film, while one laboratory's films and two Te-rich glasses mostly read high. It followed the changes among bulk Ge–Ga–Se glasses, but among like tellurides it did worse than assuming none. Other temperatures are unchecked, and many such glasses soften or crystallise below 600 K.", "cautions": ["Some of these results are doubtful; see the notes after them."], "at_300_k_w_per_m_k": 0.141, "along_x_y_and_z_at_300_k_w_per_m_k": [0.165, 0.133, 0.126], "by_temperature_w_per_m_k": {"100 K": 0.13, "150 K": 0.136, "200 K": 0.139, "250 K": 0.141, "300 K": 0.141, "400 K": 0.142, "500 K": 0.143, "600 K": 0.143}, "notes_on_the_results": {"cautions": ["In this cell, some interpolated modes away from Γ are imaginary, and are left out."]}}, "dielectric_response": {"method": "Perturbation theory in r²SCAN+rVV10 by our DFT code, on one shifted k-point, with the ions' part from the harmonic modes at Γ. One soft mode can dominate that part in a cell.", "known_error": "These weren't checked against measurements, and defect levels in a quenched cell's gap can inflate them. In 99 chalcogenide cells the electronic constant was a median 6% above that of a method in VASP, and the static one 9%.", "electronic_dielectric_constant": 6.92, "static_dielectric_constant": 8.45, "mean_born_charges_e": {"Ge": 2.39, "Se": -0.33}}, "run_times": ["r²SCAN+rVV10 relaxation, perturbation theory with a field and Allen–Feldman sums in our DFT code (100 atoms): 1,141 s on 16 vCPUs (AMD EPYC)."]}